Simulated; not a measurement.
{"formula": "HfZrO4", "space_group": "Cmmm", "property": "a dopant's or impurity's charge states, levels and formation energy", "of": {"defect": "Re on Hf's site"}, "series": ["Guests on Hf's site in HfZrO4 (Cmmm)", "Re on Hf's site in different crystals"], "results": {"r²SCAN": {"method": {"name": "r²SCAN supercell at one k-point, searched from several starting structures in PBEsol, corrected for its size, and set against HSE06's band edges, with the energies of the states that are stable or nearly so from a larger supercell of 144 atoms", "program": "VASP 6.6.1 for the supercells and the alignment of the band edges, and our DFT code for the host's permittivities, gap in HSE06 and competing phases, with our own scripts for the search, the relaxations and the size correction", "known_error": "As it's run here, against 33 measured levels of 4d and 5d metals on a site (21 in Si or Ge), this method was 0.18 eV off on average, or 14% of the gap (35% at worst), and mostly too high, where guessing mid-gap is 26% off. Any that it didn't find in the gap (5) count as at its edge. That passed our mark. The tests of the method as it's run here weren't blind: the calculation, and our rules for which values count, were refined after results on those cases had been seen, though nothing was fitted to them. Formation energies were checked only for 8 interstitial 3d metals in Si, and were 0.43 eV (16%) from measured ones on average, and mostly too low.", "formation_energies": "They are VASP's, all lowered by 0.50 eV, which is our DFT code's difference from it on single points at a charge of 0, each with its own elements. That is because VASP's PAW files here are lighter. At a charge of +3 the shifted energy still lies about 0.53 eV above our DFT code's. The codes' difference can change with the guest's valence and bonds, so at another charge most of that shift may not apply."}, "values": {"host_band_gap_in_HSE06_eV": 5.3, "stable_charges": [3, 2, 1, 0, -1, -2, -3], "transition_levels": [{"charges": "+3/+2", "above_valence_band_eV": 1.66, "below_conduction_band_eV": 3.64}, {"charges": "+2/+1", "above_valence_band_eV": 2.21, "below_conduction_band_eV": 3.09}, {"charges": "+1/0", "above_valence_band_eV": 2.47, "below_conduction_band_eV": 2.83}, {"charges": "0/-1", "above_valence_band_eV": 4.29, "below_conduction_band_eV": 1.0}, {"charges": "-1/-2", "above_valence_band_eV": 4.74, "below_conduction_band_eV": 0.56}, {"charges": "-2/-3", "above_valence_band_eV": 4.96, "below_conduction_band_eV": 0.33}], "formation_energy_with_fermi_level_at_valence_band_top_eV": {"+3": -5.61, "+2": -3.95, "+1": -1.74, "0": 0.73, "-1": 5.02, "-2": 9.76, "-3": 14.73}, "formation_energy_with_fermi_level_in_mid_gap_eV": 0.73, "growth_for_these_energies": {"favours_the_defect": "most", "chemical_potentials_from_elements_at_0_K_eV": {"Re": 0.0, "Hf": -6.48}, "in_equilibrium_with": ["the phases into which the crystal would decompose, in its place", "solid ReO₂ from the Materials Project", "solid HfO₂ from the Materials Project"]}, "unpaired_electrons": {"+3": 0, "+2": 1, "+1": 2, "0": 3, "-1": 2, "-2": 1, "-3": 0}, "capture_of_a_carrier": {"charge_before": 1, "captures": "electron", "zero_phonon_line_eV": 2.83, "relaxation_energy_eV": 0.9, "mean_phonon_energy_meV": 84, "huang_rhys_factor": 10.7, "classical_barrier_to_nonradiative_capture_eV": 1.04, "emission_peak_if_radiative_eV": 1.93, "emission_width_at_300_K_eV": 0.67}}, "bader_charges": {"method": "Bader's partition of r²SCAN's density in our DFT code, on VASP's structures and spins, in units of e. They are usually much smaller than formal charges.", "by_the_cell's_charge": {"+3": {"guest": 3.15, "atom_that_it_replaces": 2.75, "nearest_neighbours": [{"element": "O", "count": 6, "mean_charge": -1.16, "in_the_perfect_crystal": -1.37}]}, "+2": {"guest": 2.89, "atom_that_it_replaces": 2.75, "nearest_neighbours": [{"element": "O", "count": 6, "mean_charge": -1.21, "in_the_perfect_crystal": -1.37}]}, "+1": {"guest": 2.62, "atom_that_it_replaces": 2.75, "nearest_neighbours": [{"element": "O", "count": 6, "mean_charge": -1.26, "in_the_perfect_crystal": -1.37}]}, "0": {"guest": 2.31, "atom_that_it_replaces": 2.75, "nearest_neighbours": [{"element": "O", "count": 6, "mean_charge": -1.3, "in_the_perfect_crystal": -1.37}]}, "−1": {"guest": 1.88, "atom_that_it_replaces": 2.75, "nearest_neighbours": [{"element": "O", "count": 6, "mean_charge": -1.31, "in_the_perfect_crystal": -1.37}]}, "−2": {"guest": 1.62, "atom_that_it_replaces": 2.75, "nearest_neighbours": [{"element": "O", "count": 6, "mean_charge": -1.31, "in_the_perfect_crystal": -1.37}]}, "−3": {"guest": 1.37, "atom_that_it_replaces": 2.75, "nearest_neighbours": [{"element": "O", "count": 6, "mean_charge": -1.3, "in_the_perfect_crystal": -1.37}]}}}, "second_code": {"method": "Our DFT code repeated the stable states in r²SCAN as single points on VASP's structures and spins, with its own PAW files and its own energies of the elements. It then searched each for a lower electronic state, with the spin free and the atoms held. The structures, the band edges, any change in a larger supercell and any hydrogen-like estimate are taken from the first calculation, so those aren't checked.", "levels_above_valence_band": {"(+3/+2)": {"VASP_eV": 1.66, "dft_eV": 1.86, "difference_as_percent_of_the_gap": 3.7}, "(+2/+1)": {"VASP_eV": 2.21, "dft_eV": 2.37, "difference_as_percent_of_the_gap": 3.2}, "(+1/0)": {"VASP_eV": 2.47, "dft_eV": 2.64, "difference_as_percent_of_the_gap": 3.2}, "(0/−1)": {"VASP_eV": 4.29, "dft_eV": 4.43, "difference_as_percent_of_the_gap": 2.7}, "(−1/−2)": {"VASP_eV": 4.74, "dft_eV": 4.78, "difference_as_percent_of_the_gap": 0.8}, "(−2/−3)": {"VASP_eV": 4.96, "dft_eV": 5.02, "difference_as_percent_of_the_gap": 1.0}}, "formation_energy_from_the_elements_in_mid_gap": {"dft_eV": 7.2, "difference_as_percent": -6.5}, "search_by_charge": {"+3": "It found no state more than 0.05 eV lower.", "+2": "It found no state more than 0.05 eV lower.", "+1": "It found no state more than 0.05 eV lower.", "0": "It found no state more than 0.05 eV lower.", "−1": "It found no state more than 0.05 eV lower.", "−2": "It found no state more than 0.05 eV lower.", "−3": "It found no state more than 0.05 eV lower."}}, "g0w0": {"method": "Our DFT code ran G₀W₀ from r²SCAN, without spin–orbit coupling, on the host's own cell, with a k-mesh of 5×3×3, and on the defect's closed shells, with the supercell's 72 sites and one k-point. A closed shell's quasiparticle gives the level with the atoms held, and our own code corrects that for the cell's size, taking its charge as a point. VASP's energy of the relaxation that follows is added where an electron leaves, and subtracted where one arrives. A level that takes several electrons at once is the mean of its steps. These levels weren't converged in the cell's size or checked against measurements, and a d or f level can depend strongly on the functional from which G₀W₀ starts.", "host's_gap_eV": 5.73, "levels": {"(+3/+2)": {"r²SCAN's_level_as_percent_of_HSE06's_gap": 31, "G₀W₀'s_level_above_its_valence_band_eV": 1.65, "as_percent_of_its_gap": 29, "steps": [{"from_charge": 3, "to_charge": 2, "G₀W₀'s_level_with_the_atoms_held_eV": 2.51, "r²SCAN's_relaxation_energy_eV": 0.87, "change_in_a_larger_supercell_eV": 0.01}]}, "(−2/−3)": {"r²SCAN's_level_as_percent_of_HSE06's_gap": 94, "G₀W₀'s_level_above_its_valence_band_eV": 5.24, "as_percent_of_its_gap": 91, "steps": [{"from_charge": -3, "to_charge": -2, "G₀W₀'s_level_with_the_atoms_held_eV": 4.68, "r²SCAN's_relaxation_energy_eV": 0.55, "change_in_a_larger_supercell_eV": 0.01}]}}}}, "HSE06": {"method": {"name": "HSE06 supercell at one k-point, with the atoms relaxed from where r²SCAN left them after a search in PBEsol, and also from where the other hybrid did, and corrected for its size, with r²SCAN's changes of energy in a larger supercell of 144 atoms", "program": "Our DFT code, after the semilocal runs in VASP 6.6.1, with our own scripts for the search, the relaxations and the size correction", "known_error": "As it's run here, against 33 measured levels of 4d and 5d metals on a site (21 in Si or Ge), this method was 0.12 eV off on average, or 10% of the gap (32% at worst), and mostly too high, where guessing mid-gap is 26% off. Any that it didn't find in the gap (6) count as at its edge. That passed our mark. The tests of the method as it's run here weren't blind: the calculation, and our rules for which values count, were refined after results on those cases had been seen, though nothing was fitted to them."}, "values": {"host_band_gap_eV": 5.36, "stable_charges": [3, 2, 1, 0, -1, -2, -3], "transition_levels": [{"charges": "+3/+2", "above_valence_band_eV": 1.65, "below_conduction_band_eV": 3.71}, {"charges": "+2/+1", "above_valence_band_eV": 2.19, "below_conduction_band_eV": 3.17}, {"charges": "+1/0", "above_valence_band_eV": 2.52, "below_conduction_band_eV": 2.84}, {"charges": "0/-1", "above_valence_band_eV": 4.47, "below_conduction_band_eV": 0.89}, {"charges": "-1/-2", "above_valence_band_eV": 5.02, "below_conduction_band_eV": 0.34}, {"charges": "-2/-3", "above_valence_band_eV": 5.26, "below_conduction_band_eV": 0.1}]}}, "DD-RSH-CAM": {"method": {"name": "DD-RSH-CAM supercell at one k-point, with the atoms relaxed from where r²SCAN left them after a search in PBEsol, and also from where the other hybrid did, and corrected for its size, with r²SCAN's changes of energy in a larger supercell of 144 atoms", "program": "Our DFT code, after the semilocal runs in VASP 6.6.1, with our own scripts for the search, the relaxations and the size correction", "known_error": "As it's run here, against 31 measured levels of 4d and 5d metals on a site (21 in Si or Ge), this method was 0.17 eV off on average, or 13% of the gap (32% at worst), and mostly too high, where guessing mid-gap is 25% off. Any that it didn't find in the gap (6) count as at its edge. That passed our mark. It gave no value for 2 more. The tests of the method as it's run here weren't blind: the calculation, and our rules for which values count, were refined after results on those cases had been seen, though nothing was fitted to them."}, "values": {"host_band_gap_eV": 6.52, "stable_charges": [3, 2, 1, 0, -1, -2, -3], "transition_levels": [{"charges": "+3/+2", "above_valence_band_eV": 2.1, "below_conduction_band_eV": 4.42}, {"charges": "+2/+1", "above_valence_band_eV": 2.61, "below_conduction_band_eV": 3.91}, {"charges": "+1/0", "above_valence_band_eV": 2.96, "below_conduction_band_eV": 3.56}, {"charges": "0/-1", "above_valence_band_eV": 5.24, "below_conduction_band_eV": 1.28}, {"charges": "-1/-2", "above_valence_band_eV": 5.94, "below_conduction_band_eV": 0.58}, {"charges": "-2/-3", "above_valence_band_eV": 6.21, "below_conduction_band_eV": 0.31}], "capture_of_a_carrier": {"charge_before": 1, "captures": "electron", "zero_phonon_line_eV": 3.56, "relaxation_energy_eV": 1.1, "mean_phonon_energy_meV": 85, "huang_rhys_factor": 12.9, "classical_barrier_to_nonradiative_capture_eV": 1.37, "emission_peak_if_radiative_eV": 2.46, "emission_width_at_300_K_eV": 0.75}}}}, "formation_energy_from_the_elements_in_mid_gap": {"about": "The guest comes from its element at 0 K, and any atom that it replaces returns to its own, so no compound limits their chemical potentials. The Fermi level is in the middle of HSE06's gap, and each method has its own lowest charge there. The elements have r²SCAN's structures and magnetic orders in each method, but for weak moments and moves worth under 0.05 eV, and any change that r²SCAN found in a larger supercell is added in each. Unless it's noted otherwise, the r²SCAN and rev-vdW-DF2 values are VASP's, shifted by our DFT code's difference from it on single points in r²SCAN. The HSE06 value comes from the same code and supercells as its levels, with no dispersion forces. The rev-vdW-DF2 value comes from single points in VASP on r²SCAN's structures and spins, at each charge within 0.5 eV of the lowest in r²SCAN. HSE06's and rev-vdW-DF2's formation energies haven't been checked against measurements. The charge in mid-gap is 0 in r²SCAN, 0 in HSE06, +1 in rev-vdW-DF2. HSE06's value rests on elemental Hf and Re, and a hybrid is poorly suited to a metal with partly filled d bands. The shift of VASP's values is 0.50 eV downwards.", "r²SCAN": {"program": "VASP, shifted towards our DFT code", "charge": 0, "energy_eV": 7.2}, "HSE06": {"program": "our DFT code", "charge": 0, "energy_eV": 6.99, "by_charge_with_fermi_level_at_valence_band_top_eV": {"+3": 0.63, "+2": 2.28, "+1": 4.47, "0": 6.99, "−1": 11.46, "−2": 16.48, "−3": 21.74}}, "rev-vdW-DF2": {"program": "VASP, shifted towards our DFT code", "charge": 1, "energy_eV": 7.21}, "agreement": {"on_the_sign": "they agree", "spread_eV": 0.22, "spread_as_percent_of_the_mean_size": 3}}, "explaining_quantities": {"about": "These are for the first supercell, and the charges that came out stable, except those whose energy is only an estimate. Each functional relaxes from the last one's structure, and stops once it's predicted to gain under 8 meV more (16 in r²SCAN, after its first step), so distances may be a few hundredths of an Å off its own minimum, or still the last one's. One k-point can split bonds that should be equal, by as much as 6% for a soft centre in a narrow gap, and so a splitting of that size doesn't show a real distortion. A guest's move off its site may be false too. Orbitals are Kohn–Sham ones at the supercell's one k-point, which misses the band edges, and count from that functional's own valence-band top with no correction for the cell's charge, so they aren't transition levels. The nearest atoms needn't all be bonded.", "host_band_edges_on_r²SCAN's_structure_with_the_mean_potentials_aligned": {"r²SCAN": {"valence_band_top_eV": 0.0, "conduction_band_bottom_eV": 4.17}, "HSE06": {"valence_band_top_eV": -0.7, "conduction_band_bottom_eV": 4.59}}, "host_static_permittivity_in_r²SCAN_principal_values": [27.3, 30.3, 32.2], "r²SCAN": {"moments_and_shares": "within VASP's atomic spheres", "nearest_atoms_of_the_replaced_atom_Å": {"O": [2.08, 2.08, 2.09, 2.09, 2.09, 2.09]}, "by_charge": {"+3": {"no_atom_moved_in_this_functional": true, "nearest_atoms_Å": {"O": [1.89, 1.89, 1.89, 1.9, 1.92, 1.92]}, "guest_off_its_site_Å": 0.01, "largest_move_of_a_host_atom_Å": 0.22, "the_cell's_moment_μB": 0, "highest_filled_orbital": {"eV": -0.14, "percent_on_the_guest": 0}, "lowest_empty_orbital": {"eV": 1.42, "percent_on_the_guest": 64}}, "+2": {"no_atom_moved_in_this_functional": true, "nearest_atoms_Å": {"O": [1.9, 1.9, 1.97, 1.97, 1.97, 1.97]}, "guest_off_its_site_Å": 0.0, "largest_move_of_a_host_atom_Å": 0.18, "the_cell's_moment_μB": 1, "moment_on_the_guest_μB": 0.84, "highest_filled_orbital": {"eV": 0.9, "percent_on_the_guest": 63}, "lowest_empty_orbital": {"eV": 1.86, "percent_on_the_guest": 66}}, "+1": {"no_atom_moved_in_this_functional": true, "nearest_atoms_Å": {"O": [1.96, 1.96, 2.01, 2.01, 2.01, 2.01]}, "guest_off_its_site_Å": 0.0, "largest_move_of_a_host_atom_Å": 0.12, "the_cell's_moment_μB": 2, "moment_on_the_guest_μB": 1.65, "highest_filled_orbital": {"eV": 1.58, "percent_on_the_guest": 66}, "lowest_empty_orbital": {"eV": 2.03, "percent_on_the_guest": 66}}, "0": {"nearest_atoms_Å": {"O": [2.05, 2.05, 2.06, 2.06, 2.06, 2.06]}, "guest_off_its_site_Å": 0.0, "largest_move_of_a_host_atom_Å": 0.03, "the_cell's_moment_μB": 3, "moment_on_the_guest_μB": 2.49, "highest_filled_orbital": {"eV": 1.6, "percent_on_the_guest": 68}, "lowest_empty_orbital": {"eV": 3.77, "percent_on_the_guest": 75}}, "-1": {"nearest_atoms_Å": {"O": [2.06, 2.06, 2.15, 2.15, 2.15, 2.15]}, "guest_off_its_site_Å": 0.0, "largest_move_of_a_host_atom_Å": 0.06, "the_cell's_moment_μB": 2, "moment_on_the_guest_μB": 1.72, "highest_filled_orbital": {"eV": 3.29, "percent_on_the_guest": 78}, "lowest_empty_orbital": {"eV": 4.14, "percent_on_the_guest": 55}}, "-2": {"nearest_atoms_Å": {"O": [2.05, 2.12, 2.12, 2.12, 2.2, 2.2]}, "guest_off_its_site_Å": 0.17, "largest_move_of_a_host_atom_Å": 0.22, "the_cell's_moment_μB": 1, "moment_on_the_guest_μB": 0.98, "highest_filled_orbital": {"eV": 3.25, "percent_on_the_guest": 62}, "lowest_empty_orbital": {"eV": 4.2, "percent_on_the_guest": 47}}, "-3": {"nearest_atoms_Å": {"O": [2.04, 2.11, 2.11, 2.13, 2.26, 2.26]}, "guest_off_its_site_Å": 0.24, "largest_move_of_a_host_atom_Å": 0.29, "the_cell's_moment_μB": 0, "highest_filled_orbital": {"eV": 3.7, "percent_on_the_guest": 74}, "lowest_empty_orbital": {"eV": 4.4, "percent_on_the_guest": 2}}}}, "HSE06": {"moments_and_shares": "Hirshfeld's and Voronoi's, in our DFT code", "nearest_atoms_of_the_replaced_atom_Å": {"O": [2.09, 2.09, 2.1, 2.1, 2.1, 2.1]}, "by_charge": {"+3": {"nearest_atoms_Å": {"O": [1.86, 1.87, 1.87, 1.87, 1.89, 1.89]}, "guest_off_its_site_Å": 0.0, "largest_move_of_a_host_atom_Å": 0.25, "the_cell's_moment_μB": 0, "highest_filled_orbital": {"eV": -0.13, "percent_on_the_guest": 0}, "lowest_empty_orbital": {"eV": 2.77, "percent_on_the_guest": 53}}, "+2": {"nearest_atoms_Å": {"O": [1.88, 1.88, 1.95, 1.95, 1.95, 1.95]}, "guest_off_its_site_Å": 0.0, "largest_move_of_a_host_atom_Å": 0.22, "the_cell's_moment_μB": 1, "moment_on_the_guest_μB": 0.77, "highest_filled_orbital": {"eV": 0.96, "percent_on_the_guest": 52}, "lowest_empty_orbital": {"eV": 3.2, "percent_on_the_guest": 52}}, "+1": {"nearest_atoms_Å": {"O": [1.95, 1.96, 1.97, 1.97, 2.05, 2.05]}, "guest_off_its_site_Å": 0.0, "largest_move_of_a_host_atom_Å": 0.15, "the_cell's_moment_μB": 2, "moment_on_the_guest_μB": 1.53, "highest_filled_orbital": {"eV": 1.42, "percent_on_the_guest": 51}, "lowest_empty_orbital": {"eV": 3.34, "percent_on_the_guest": 54}}, "0": {"nearest_atoms_Å": {"O": [2.04, 2.04, 2.04, 2.04, 2.04, 2.04]}, "guest_off_its_site_Å": 0.0, "largest_move_of_a_host_atom_Å": 0.06, "the_cell's_moment_μB": 3, "moment_on_the_guest_μB": 2.32, "highest_filled_orbital": {"eV": 1.79, "percent_on_the_guest": 55}, "lowest_empty_orbital": {"eV": 5.22, "percent_on_the_guest": 39}}, "-1": {"nearest_atoms_Å": {"O": [2.06, 2.06, 2.14, 2.14, 2.14, 2.14]}, "guest_off_its_site_Å": 0.0, "largest_move_of_a_host_atom_Å": 0.06, "the_cell's_moment_μB": 2, "moment_on_the_guest_μB": 1.61, "highest_filled_orbital": {"eV": 3.59, "percent_on_the_guest": 66}, "lowest_empty_orbital": {"eV": 5.46, "percent_on_the_guest": 22}}, "-2": {"nearest_atoms_Å": {"O": [2.05, 2.12, 2.12, 2.13, 2.2, 2.2]}, "guest_off_its_site_Å": 0.16, "largest_move_of_a_host_atom_Å": 0.22, "the_cell's_moment_μB": 1, "moment_on_the_guest_μB": 0.95, "highest_filled_orbital": {"eV": 3.8, "percent_on_the_guest": 50}, "lowest_empty_orbital": {"eV": 5.46, "percent_on_the_guest": 7}}, "-3": {"nearest_atoms_Å": {"O": [2.04, 2.11, 2.11, 2.18, 2.28, 2.29]}, "guest_off_its_site_Å": 0.26, "largest_move_of_a_host_atom_Å": 0.33, "the_cell's_moment_μB": 0, "highest_filled_orbital": {"eV": 4.08, "percent_on_the_guest": 64}, "lowest_empty_orbital": {"eV": 5.55, "percent_on_the_guest": 1}}}}, "DD-RSH-CAM": {"moments_and_shares": "Hirshfeld's and Voronoi's, in our DFT code", "nearest_atoms_of_the_replaced_atom_Å": {"O": [2.09, 2.09, 2.09, 2.09, 2.1, 2.1]}, "by_charge": {"+3": {"nearest_atoms_Å": {"O": [1.85, 1.85, 1.85, 1.86, 1.88, 1.88]}, "guest_off_its_site_Å": 0.0, "largest_move_of_a_host_atom_Å": 0.26, "the_cell's_moment_μB": 0, "highest_filled_orbital": {"eV": -0.12, "percent_on_the_guest": 0}, "lowest_empty_orbital": {"eV": 3.86, "percent_on_the_guest": 54}}, "+2": {"nearest_atoms_Å": {"O": [1.87, 1.87, 1.94, 1.94, 1.94, 1.95]}, "guest_off_its_site_Å": 0.0, "largest_move_of_a_host_atom_Å": 0.23, "the_cell's_moment_μB": 1, "moment_on_the_guest_μB": 0.8, "highest_filled_orbital": {"eV": 0.77, "percent_on_the_guest": 50}, "lowest_empty_orbital": {"eV": 4.25, "percent_on_the_guest": 53}}, "+1": {"nearest_atoms_Å": {"O": [1.95, 1.95, 1.96, 1.96, 2.04, 2.04]}, "guest_off_its_site_Å": 0.0, "largest_move_of_a_host_atom_Å": 0.15, "the_cell's_moment_μB": 2, "moment_on_the_guest_μB": 1.58, "highest_filled_orbital": {"eV": 1.3, "percent_on_the_guest": 49}, "lowest_empty_orbital": {"eV": 4.41, "percent_on_the_guest": 55}}, "0": {"nearest_atoms_Å": {"O": [2.04, 2.04, 2.04, 2.04, 2.04, 2.04]}, "guest_off_its_site_Å": 0.0, "largest_move_of_a_host_atom_Å": 0.06, "the_cell's_moment_μB": 3, "moment_on_the_guest_μB": 2.4, "highest_filled_orbital": {"eV": 1.59, "percent_on_the_guest": 53}, "lowest_empty_orbital": {"eV": 6.49, "percent_on_the_guest": 30}}, "-1": {"nearest_atoms_Å": {"O": [2.06, 2.06, 2.14, 2.14, 2.14, 2.14]}, "guest_off_its_site_Å": 0.0, "largest_move_of_a_host_atom_Å": 0.05, "the_cell's_moment_μB": 2, "moment_on_the_guest_μB": 1.66, "highest_filled_orbital": {"eV": 3.74, "percent_on_the_guest": 69}, "lowest_empty_orbital": {"eV": 6.66, "percent_on_the_guest": 3}}, "-2": {"nearest_atoms_Å": {"O": [2.14, 2.14, 2.19, 2.19, 2.21, 2.21]}, "guest_off_its_site_Å": 0.06, "largest_move_of_a_host_atom_Å": 0.14, "the_cell's_moment_μB": 1, "moment_on_the_guest_μB": 0.9, "highest_filled_orbital": {"eV": 4.43, "percent_on_the_guest": 65}, "lowest_empty_orbital": {"eV": 6.66, "percent_on_the_guest": 0}}, "-3": {"nearest_atoms_Å": {"O": [2.06, 2.13, 2.13, 2.22, 2.31, 2.31]}, "guest_off_its_site_Å": 0.27, "largest_move_of_a_host_atom_Å": 0.31, "the_cell's_moment_μB": 0, "highest_filled_orbital": {"eV": 4.27, "percent_on_the_guest": 68}, "lowest_empty_orbital": {"eV": 6.71, "percent_on_the_guest": 1}}}}}, "structure": {"host": {"relaxed_in": "r²SCAN", "relaxed_by": "our DFT code", "cell": {"a": 6.855, "b": 6.871, "c": 3.238}, "sites": [["Hf", "2a", 0, 0, 0], ["Zr", "2c", 0.5, 0, 0.5], ["O", "4g", 0.3043, 0, 0], ["O", "4j", 0, 0.1935, 0.5]], "starting_structure": "a calculated one from the Materials Project"}, "defect_in_r²SCAN": {"supercell_vectors_Å": [[6.855, -6.871, 0.0], [-6.855, -6.871, 0.0], [0.0, 0.0, -9.715]], "the_16_nearest_atoms_from_the_guest_by_charge_Å": {"+3": [["O", 0.0, 1.26, 1.41], ["O", 0.0, 1.26, -1.41], ["O", 0.0, -1.27, 1.4], ["O", 0.0, -1.27, -1.42], ["O", -1.92, -0.01, -0.01], ["O", 1.92, 0.0, 0.0], ["Hf", 0.0, -0.02, -3.27], ["Hf", 0.0, 0.0, 3.27], ["O", 1.34, 3.44, 0.0], ["O", -1.34, 3.44, 0.0], ["O", -1.34, -3.45, 0.0], ["O", 1.34, -3.45, 0.0], ["O", -2.05, -0.01, 3.2], ["O", 2.05, 0.0, 3.2], ["O", -2.05, -0.01, -3.21], ["O", 2.05, -0.01, -3.21]], "+2": [["O", 1.9, 0.0, 0.0], ["O", -1.9, 0.0, 0.0], ["O", 0.0, 1.27, 1.5], ["O", 0.0, 1.27, -1.5], ["O", 0.0, -1.27, 1.5], ["O", 0.0, -1.28, -1.51], ["Hf", 0.0, 0.0, -3.25], ["Hf", 0.0, 0.0, 3.25], ["O", -1.35, 3.45, 0.0], ["O", 1.35, 3.45, 0.0], ["O", -1.35, -3.45, 0.0], ["O", 1.35, -3.45, 0.0], ["O", 2.07, 0.0, 3.22], ["Zr", 0.0, 3.47, 1.61], ["Zr", 0.0, -3.47, 1.61], ["Zr", 0.0, 3.47, -1.61]], "+1": [["O", 1.96, 0.0, 0.0], ["O", -1.96, 0.0, 0.0], ["O", 0.0, -1.3, -1.53], ["O", 0.0, 1.3, 1.53], ["O", 0.0, 1.3, -1.54], ["O", 0.0, -1.3, 1.54], ["Hf", 0.0, 0.0, -3.23], ["Hf", 0.0, 0.0, 3.23], ["O", -1.35, -3.45, 0.0], ["O", 1.35, -3.45, 0.0], ["O", -1.35, 3.45, 0.0], ["O", 1.35, 3.45, 0.0], ["Zr", 0.0, -3.45, 1.61], ["Zr", 0.0, -3.45, -1.61], ["Zr", 0.0, 3.45, 1.61], ["Zr", 0.0, 3.45, -1.61]], "0": [["O", 2.05, 0.0, 0.0], ["O", -2.05, 0.0, 0.0], ["O", 0.0, -1.31, 1.59], ["O", 0.0, 1.31, 1.59], ["O", 0.0, 1.31, -1.59], ["O", 0.0, -1.31, -1.59], ["Hf", 0.0, 0.0, 3.23], ["Hf", 0.0, 0.0, -3.23], ["O", -1.35, 3.44, 0.0], ["O", -1.35, -3.44, 0.0], ["O", 1.35, 3.44, 0.0], ["O", 1.35, -3.44, 0.0], ["Zr", 3.41, 0.0, -1.62], ["Zr", -3.41, 0.0, 1.62], ["Zr", 3.41, 0.0, 1.62], ["Zr", -3.41, 0.0, -1.62]], "-1": [["O", 2.06, 0.0, 0.0], ["O", -2.06, 0.0, 0.0], ["O", 0.0, 1.37, 1.66], ["O", 0.0, -1.36, 1.66], ["O", 0.0, -1.37, -1.66], ["O", 0.0, 1.37, -1.65], ["Hf", 0.0, 0.0, -3.19], ["Hf", 0.0, 0.0, 3.19], ["O", -1.35, 3.46, 0.0], ["O", -1.35, -3.46, 0.0], ["O", 1.35, 3.46, 0.0], ["O", 1.35, -3.46, 0.0], ["Zr", 3.4, 0.0, -1.61], ["Zr", -3.4, 0.0, 1.61], ["Zr", 3.4, 0.0, 1.61], ["Zr", -3.41, 0.0, -1.61]], "-2": [["O", -2.01, 0.0, -0.36], ["O", 2.11, 0.0, -0.15], ["O", 0.1, 1.49, 1.51], ["O", 0.1, -1.49, 1.51], ["O", 0.06, 1.33, -1.75], ["O", 0.06, -1.33, -1.75], ["Hf", 0.06, 0.0, 2.9], ["Hf", 0.01, 0.0, -3.37], ["Zr", -3.16, 0.0, 1.4], ["O", -1.29, -3.48, -0.17], ["O", -1.29, 3.48, -0.17], ["O", -1.99, 0.0, 3.14], ["O", 2.14, 0.0, 3.07], ["Zr", 3.47, 0.0, 1.46], ["O", 1.42, -3.5, -0.16], ["O", 1.42, 3.5, -0.16]], "-3": [["O", -1.99, 0.0, -0.46], ["O", 0.14, 1.54, 1.44], ["O", 0.14, -1.53, 1.45], ["O", 2.12, 0.0, -0.23], ["O", 0.08, -1.33, -1.82], ["O", 0.08, 1.33, -1.82], ["Hf", 0.07, 0.0, 2.78], ["Zr", -3.07, 0.0, 1.31], ["Hf", 0.03, 0.0, -3.43], ["O", -1.97, 0.0, 3.09], ["O", 2.16, 0.01, 3.01], ["Zr", 3.45, 0.0, 1.38], ["O", -1.27, -3.49, -0.23], ["O", -1.27, 3.49, -0.23], ["Zr", 0.09, -3.5, 1.4], ["Zr", 0.09, 3.51, 1.41]]}}}, "notes": {"on all the methods": ["Charges from +3 to −3 were calculated, in a supercell of 72 atoms whose images lie 9.7 Å apart. There, at one mean-value k-point, away from Γ, VASP relaxed 62 defect structures with PBEsol, and then, with r²SCAN, the best at each charge that the defect held. A relaxation stops, often at its first step in the second functional, once it is predicted to gain under 4 meV more in the first or 8 meV in the second (16 after its first step), and that gain is counted. One that runs out of steps may have up to 50 meV left. The size correction (after Kumagai and Oba) uses a static permittivity of 27 to 32 by axis. Of the structures in PBEsol, 28 began from random distortions, at charges of +3, +2, +1, 0, −1, −2 and −3. Where PBEsol left other forms near the best there, the lowest few were relaxed in r²SCAN too. Last, six in PBEsol began from the best structure of a nearby charge. That stage found no clearly lower state that is counted.", "Only the nearest neighbours are listed, so longer bonds may be left out.", "Every value leaves out spin–orbit coupling, which in r²SCAN hardly changes the host's gap. It is strong in the 5d shell of Re, so any level or spin that involves that shell is less sure.", "The host was relaxed with its symmetry kept. On a coarser k-mesh that both codes took, VASP's gap with the supercell's PAW files differs from our DFT code's in HSE06 by −0.014 eV (−0.3%), and in DD-RSH-CAM by −0.007 eV (−0.1%).", "DD-RSH-CAM's share of exact exchange comes from the electronic permittivity in r²SCAN, and wasn't made self-consistent. Fitted to the screening in the random-phase approximation on r²SCAN's bands, its inverse range is 1.44 Å⁻¹.", "The search can still miss a lower structure. In 91 settled defects of a random sample, twelve further random starting structures at each charge that they held lowered the least energy at some Fermi level by over 0.1 eV in 11, in r²SCAN's first supercell. The median of those falls was 0.4 eV (17% of the gap), and the largest 1.9 eV. Counting unstable charges too, 27 of 424 states fell by over 0.1 eV. This record's values include no such further random structures.", "To scale any error here, 0.1 eV is 1.9% of this crystal's gap in HSE06. The tests and other runs of ours that the methods' notes cite mostly used earlier builds of the programs."], "on r²SCAN": ["Aligned by the mean electrostatic potential, HSE06's valence-band top lies 0.70 eV below r²SCAN's, and its conduction-band bottom 0.42 eV above r²SCAN's, whose gap is 4.17 eV with the supercell's settings. Unless it is said below, a deep level stays put while those edges move, so its depth changes by that edge's shift.", "With r²SCAN, VASP also relaxed the states that are stable or nearly so in a larger supercell, of 144 atoms whose images lie 13.7 Å apart, and corrected them likewise. That changed their energies by +0.02 eV at +3, +0.04 eV at +2, −0.02 eV at +1, +0.01 eV at 0, +0.03 eV at −1, +0.01 eV at −2 and +0.02 eV at −3. The results include those changes, while the structures and the relaxation that follows a capture are the first cell's. Any other charge takes the change of the nearest one that was repeated. Counting from the valence-band top, the first cell alone gave (+3/+2) at 1.65 eV; (+2/+1) at 2.26 eV; (+1/0) at 2.44 eV; (0/−1) at 4.28 eV; (−1/−2) at 4.76 eV; (−2/−3) at 4.95 eV.", "At a charge of +3, it has 6 O at 1.89 to 1.92 Å, where Hf had 6 O at 2.09 Å. At a charge of +2, with one unpaired electron and 76% of the atoms' spin on one Re, it has 6 O at 1.90 to 1.97 Å, where Hf had 6 O at 2.09 Å. At a charge of +1, with two unpaired electrons and 84% of the atoms' spin on one Re, it has 6 O at 1.96 to 2.01 Å, where Hf had 6 O at 2.09 Å. At a charge of 0, with three unpaired electrons and 86% of the atoms' spin on one Re, it has 6 O at 2.06 Å, where Hf had 6 O at 2.09 Å. At a charge of −1, with two unpaired electrons and 88% of the atoms' spin on one Re, it has 6 O at 2.06 to 2.15 Å, where Hf had 6 O at 2.09 Å.", "These energies put the crystal 53 meV per atom above its competing phases of other formulas, so it is taken as level with them, which narrows the chemical potentials' range or fixes them.", "At a charge of +1 the defect can capture an electron from the conduction-band bottom, which frees 2.83 eV. The atoms then move, by 1.1 amu^½ Å in mass-weighted distance, and give 0.90 eV to phonons, so the emission peaks at 1.93 eV. Of that relaxation, 0.35 eV is the correction for the cell's size, mostly for the ions' polarisation beyond it. The motion and its forces are only those within the cell. By the forces that set off that motion, the phonons' mean energy is 84 meV, and so the Huang–Rhys factor is 11. That makes the band 0.64 eV wide at half its height in the cold, and 0.67 eV at 300 K. The two states' parabolas cross 1.0 eV up, which is the classical barrier to capture without light. Any error in HSE06's gap passes into these energies. Stiff modes rule the phonons' mean energy, so the Huang–Rhys factor is a lower bound. This isn't the light of a transition within Re's own d or f shells, which wasn't calculated. The electron is taken from its band's edge, though by this method it first traps itself in this crystal, by 0.37 eV, which would lower the zero-phonon line by as much. In our tests of an earlier version of this method in GaN, emission peaks were 0.15 to 0.9 eV too low, or 4 to 26% of its gap.", "Where Re has a partly filled d or f shell, its levels are less sure, since r²SCAN misplaces such a shell.", "O₂ is taken as no richer than at 1000 K and 1 bar, and all else is at 0 K. With the Fermi level less than 1.97 eV above the valence-band top, or less than 0.42 eV below the conduction-band bottom, its energy is below zero, so it would form until it had pushed the Fermi level back. No growth is in equilibrium with so unstable a crystal. ", "The level (−2/−3) lies inside r²SCAN's own conduction band, and would leave the gap if it moved with that edge to HSE06's. By this method, the last electron at a charge of −3 is bound hardly more deeply, if at all, than one that traps itself in the perfect crystal, which gains 0.37 eV with its self-interaction avoided. So it may belong or pass to the host, and that charge may not be stable. The charge −2 is stable by only 0.11 eV, which is within this method's error, so it may not be stable at all. Its structure at a charge of −2 and −3 isn't described here, and may differ by bonds that are broken or made. HSE06 often makes so wide a gap too narrow, by a few tenths of an eV or, in the widest, by over 2 eV, so levels may lie further from one edge or both than is given, and one just inside the true gap may be missed. The edges' error also passes into the formation energies of charged states, and of those with a shallow or localised carrier.", "The chemical potentials rest on energies at 0 K in r²SCAN, by our DFT code, of the elements, the host and any competing phases, each relaxed within its symmetry and searched for lower magnetic states in small cells. Those phases were picked from lists of known and predicted crystals by earlier calculations and learned potentials' estimates, so one may have been missed. Unmeasured cells that seem to be only the host with a little of the guest weren't counted.", "The formation energy depends only on the difference between the two chemical potentials, and other pairs may give the same."], "on HSE06": ["Our DFT code then relaxed the perfect cell and eight of the defect's structures in HSE06, on the same lattice. The perfect cell's atoms moved by up to 0.01 Å, which gained 0.09 eV, and the defect's structures were given the same moves beforehand. The valence-band top and the gap of 5.36 eV are HSE06's by our DFT code for the crystal's own cell, whose atoms were relaxed likewise, but on a k-mesh and with its symmetry kept. That widened the gap by 0.06 eV.", "At each structure's end our DFT code searched for a lower electronic state, with the net spin free. The atoms were held in that search, so it can miss a state that is lower only once they have moved. For the states that count it found none more than 0.03 eV lower.", "At a charge of −2 the defect was also relaxed from the structure and spin that it has in DD-RSH-CAM, which gave no clearly lower state that it holds tightly.", "With r²SCAN, VASP also relaxed the states that are stable or nearly so in a larger supercell, of 144 atoms whose images lie 13.7 Å apart, and corrected them likewise. That changed their energies by +0.02 eV at +3, +0.04 eV at +2, −0.02 eV at +1, +0.01 eV at 0, +0.03 eV at −1, +0.01 eV at −2 and +0.02 eV at −3. HSE06 wasn't run in that cell, and its energies at those charges are given the same changes. Any other charge takes the change of the nearest one that was repeated.", "Counting from the valence-band top, the study from r²SCAN's energies, in HSE06's gap of 5.30 eV on r²SCAN's structure, has (+3/+2) at 1.66 eV; (+2/+1) at 2.21 eV; (+1/0) at 2.47 eV; (0/−1) at 4.29 eV; (−1/−2) at 4.74 eV; (−2/−3) at 4.97 eV.", "At a charge of +3, it has 6 O at 1.86 to 1.89 Å, where Hf had 6 O at 2.10 Å. At a charge of +2, with one unpaired electron and 71% of the atoms' spin on one Re, it has 6 O at 1.88 to 1.95 Å, where Hf had 6 O at 2.10 Å. At a charge of +1, with two unpaired electrons and 77% of the atoms' spin on one Re, it has 6 O at 1.95 to 2.05 Å, where Hf had 6 O at 2.10 Å. At a charge of 0, with three unpaired electrons and 77% of the atoms' spin on one Re, it has 6 O at 2.04 Å, where Hf had 6 O at 2.10 Å. At a charge of −1, with two unpaired electrons and 81% of the atoms' spin on one Re, it has 6 O at 2.06 to 2.14 Å, where Hf had 6 O at 2.10 Å.", "The defect's own relaxation in HSE06 gained 0.14 eV at +3, 0.09 eV at +2, 0.08 eV at +1, 0.03 eV at 0, 0.01 eV at −1, 0.01 eV at −2 and 0.04 eV at −3.", "Of that relaxation, 0.37 eV is the correction for the cell's size, mostly for the ions' polarisation beyond it. The motion and its forces are only those within the cell. By the forces that set off that motion, the phonons' mean energy is 82 meV, and so the Huang–Rhys factor is 12. That makes the band 0.67 eV wide at half its height in the cold, and 0.70 eV at 300 K. The two states' parabolas cross 0.87 eV up, which is the classical barrier to capture without light. Any error in HSE06's gap passes into these energies. Stiff modes rule the phonons' mean energy, so the Huang–Rhys factor is a lower bound. This isn't the light of a transition within Re's own d or f shells, which wasn't calculated. This hybrid's light, as it's calculated here, wasn't checked against measurement.", "Where Re has a partly filled d or f shell, its levels are less sure, since its starting structures and spins come from semilocal functionals, and a hybrid too can misplace such a shell. That near the conduction-band bottom, and at so high a charge, (−2/−3) may not lie in the gap at all, given the error of the correction for the cell's size.", "In the study in r²SCAN, the last electron at a charge of −3 is bound hardly more deeply, if at all, than one that traps itself in the perfect crystal, which gains 0.37 eV with its self-interaction avoided. So it may belong or pass to the host, and that charge may not be stable. HSE06 often makes so wide a gap too narrow, by a few tenths of an eV or, in the widest, by over 2 eV, so levels may lie further from one edge or both than is given, and one just inside the true gap may be missed."], "on DD-RSH-CAM": ["Our DFT code then relaxed the perfect cell and eight of the defect's structures in DD-RSH-CAM, on the same lattice. The perfect cell's atoms moved by up to 0.02 Å, which gained 0.13 eV, and the defect's structures were given the same moves beforehand. The valence-band top and the gap of 6.52 eV are DD-RSH-CAM's by our DFT code for the crystal's own cell, whose atoms were relaxed likewise, but on a k-mesh and with its symmetry kept. That widened the gap by 0.09 eV. DD-RSH-CAM's share of exact exchange falls from 100% at short range to 22% at long range, which is the inverse of the crystal's electronic permittivity, and is half way between at 0.3 Å. Where a band edge is made of d levels whose shell isn't full, DD-RSH-CAM's gap can be far too wide: by 1 to 3 eV in the monoxides from MnO to NiO (Liu et al., 2020, J. Phys.: Condens. Matter 32, 015502). In our tests it is 0.7 eV too wide in TiO₂, whose shell is empty, and in LiCoO₂, whose cobalt has no moment, it is 6.5 eV where HSE06 gives 4.2.", "At each structure's end our DFT code searched for a lower electronic state, with the net spin free. The atoms were held in that search, so it can miss a state that is lower only once they have moved. For the states that count it found none more than 0.03 eV lower.", "At a charge of −2 the defect was also relaxed from the structure and spin that it has in HSE06, which gave no clearly lower state that it holds tightly.", "With r²SCAN, VASP also relaxed the states that are stable or nearly so in a larger supercell, of 144 atoms whose images lie 13.7 Å apart, and corrected them likewise. That changed their energies by +0.02 eV at +3, +0.04 eV at +2, −0.02 eV at +1, +0.01 eV at 0, +0.03 eV at −1, +0.01 eV at −2 and +0.02 eV at −3. DD-RSH-CAM wasn't run in that cell, and its energies at those charges are given the same changes. Any other charge takes the change of the nearest one that was repeated.", "As the Fermi level rises through the gap, the defect's charge goes from +3 to +2, then +1, then 0, then −1, then −2, then −3. (+3/+2) lies 2.10 eV above the valence-band top and 4.42 eV below the conduction-band bottom. (+2/+1) lies 2.61 eV above the valence-band top and 3.91 eV below the conduction-band bottom. (+1/0) lies 2.96 eV above the valence-band top and 3.56 eV below the conduction-band bottom. (0/−1) lies 5.24 eV above the valence-band top and 1.28 eV below the conduction-band bottom. (−1/−2) lies 5.94 eV above the valence-band top and 0.58 eV below the conduction-band bottom. (−2/−3) lies 6.21 eV above the valence-band top and 0.31 eV below the conduction-band bottom.", "Counting from the valence-band top, the study from r²SCAN's energies, in HSE06's gap of 5.3 eV, has (+3/+2) at 1.66 eV; (+2/+1) at 2.21 eV; (+1/0) at 2.47 eV; (0/−1) at 4.29 eV; (−1/−2) at 4.74 eV; (−2/−3) at 4.97 eV. That puts (+3/+2) 3.64 eV, (+2/+1) 3.09 eV, (+1/0) 2.83 eV, (0/−1) 1.01 eV, (−1/−2) 0.56 eV and (−2/−3) 0.33 eV below HSE06's conduction-band bottom.", "At a charge of +2, with one unpaired electron and 72% of the atoms' spin on one Re, it has 6 O at 1.87 to 1.95 Å, where Hf had 6 O at 2.10 Å. At a charge of +1, with two unpaired electrons and 79% of the atoms' spin on one Re, it has 6 O at 1.95 to 2.04 Å, where Hf had 6 O at 2.10 Å. At a charge of 0, with three unpaired electrons and 80% of the atoms' spin on one Re, it has 6 O at 2.04 Å, where Hf had 6 O at 2.10 Å. At a charge of −1, with two unpaired electrons and 83% of the atoms' spin on one Re, it has 6 O at 2.06 to 2.14 Å, where Hf had 6 O at 2.10 Å.", "The defect's own relaxation in DD-RSH-CAM gained 0.27 eV at +3, 0.18 eV at +2, 0.11 eV at +1, 0.03 eV at 0, 0.01 eV at −1, 0.12 eV at −2 and 0.09 eV at −3.", "At a charge of +1 the defect can capture an electron from the conduction-band bottom, which frees 3.56 eV. The atoms then move, by 1.3 amu^½ Å in mass-weighted distance, and give 1.10 eV to phonons, so the emission peaks at 2.46 eV. Of that relaxation, 0.38 eV is the correction for the cell's size, mostly for the ions' polarisation beyond it. The motion and its forces are only those within the cell. By the forces that set off that motion, the phonons' mean energy is 85 meV, and so the Huang–Rhys factor is 13. That makes the band 0.72 eV wide at half its height in the cold, and 0.75 eV at 300 K. The two states' parabolas cross 1.4 eV up, which is the classical barrier to capture without light. Any error in DD-RSH-CAM's gap passes into these energies. Stiff modes rule the phonons' mean energy, so the Huang–Rhys factor is a lower bound. This isn't the light of a transition within Re's own d or f shells, which wasn't calculated. This hybrid's light, as it's calculated here, wasn't checked against measurement.", "Where Re has a partly filled d or f shell, its levels are less sure, since its starting structures and spins come from semilocal functionals, and a hybrid too can misplace such a shell.", "In the study in r²SCAN, the last electron at a charge of −3 is bound hardly more deeply, if at all, than one that traps itself in the perfect crystal, which gains 0.37 eV with its self-interaction avoided. So it may belong or pass to the host, and that charge may not be stable."]}, "run_times": ["HSE06 single point, with a search for lower states, in our DFT code, 2 runs (72 atoms): 493 to 827 s each on 8 vCPUs (AMD EPYC, Intel Xeon).", "HSE06 relaxation, with a search for lower states, in our DFT code, 9 runs (72 atoms): 308 to 7,671 s each on 8 vCPUs (AMD EPYC, Intel Xeon).", "HSE06 band edges of the host in our DFT code (6 atoms): 9 s on 16 vCPUs (AMD EPYC).", "HSE06 relaxation of the host's own cell in our DFT code (6 atoms): 38 s on 8 vCPUs (Intel Xeon).", "HSE06 band edges of the host in our DFT code (6 atoms): 15 s on 8 vCPUs (AMD EPYC).", "DD-RSH-CAM single point, with a search for lower states, in our DFT code, 2 runs (72 atoms): 762 to 1,282 s each on 8 vCPUs (AMD EPYC).", "DD-RSH-CAM relaxation, with a search for lower states, in our DFT code, 9 runs (72 atoms): 475 to 8,563 s each on 8 vCPUs (AMD EPYC, Intel Xeon).", "DD-RSH-CAM band edges of the host in our DFT code (6 atoms): 15 s on 16 vCPUs (AMD EPYC).", "DD-RSH-CAM relaxation of the host's own cell in our DFT code (6 atoms): 37 s on 8 vCPUs (AMD EPYC).", "DD-RSH-CAM band edges of the host in our DFT code (6 atoms): 45 s on 8 vCPUs (Intel Xeon).", "HSE06 single point of a reference in our DFT code, 2 runs (2 atoms): 48 to 61 s each on 8 vCPUs (AMD EPYC).", "r²SCAN single point, with a search for lower states, in our DFT code, 8 runs (72 atoms): 51 to 267 s each on 8 vCPUs (AMD EPYC, Intel Xeon).", "r²SCAN single point of a reference in our DFT code, 2 runs (2 atoms): 6 to 7 s each on 8 vCPUs (AMD EPYC).", "G₀W₀ of the host in our DFT code (6 atoms): 7 s on 16 vCPUs (AMD EPYC).", "G₀W₀ of a doped supercell in our DFT code, 2 runs (72 atoms): 72 to 89 s each on 16 vCPUs (AMD EPYC)."]}